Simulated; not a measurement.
{"formula": "Co3Sn4", "space_group": "R-3m", "property": "Mössbauer parameters", "of": {"nucleus": "119Sn"}, "method": {"name": "r²SCAN", "program": "dft", "known_error": "In our tests its isomer shifts missed 27 measured ones by 0.12 mm/s on average, and its splittings were typically a quarter off, and too large for tin(II)."}, "notes": ["The parameters are for atoms at rest. Velocities are for the γ ray of 23.87 keV. The splitting has the sign of eQVzz, for the excited level's tabulated quadrupole moment Q of −132 mb (Stone, IAEA, INDC(NDS)-0833, 2021). A site's number counts its element's sites in the structure's order.", "The hyperfine field rests on the calculated magnetic order, leaves out its orbital and dipolar parts, and isn't given as a value. At Sb in Pd₂MnSb it was 15% too large (Phys. Rev. C 13, OSTI 7362589).", "The isomer shift is against CaSnO₃ or SnO₂, from the density at the nucleus by a straight line that is fitted to the measured shifts of 27 sites. How well it ranks similar crystals hasn't been tested.", "Spin–orbit coupling is left out, which can move the gradients at and beside Sn. In our tests it moved some heavy elements' by next to nothing, and Bi's in Bi₂Se₃ by over half.", "The gradients are those of the magnetic state, whose order, uneven filling of the orbitals or slight distortion can give a site a gradient or an asymmetry that the structure's symmetry forbids.", "The remaining notes are on the crystal's structure and ground state.", "r²SCAN puts the magnetic metals Cr, Fe and Co too low in energy beside many of their compounds, so one that has been made can seem unstable, most of all where that element is among its competing phases. r²SCAN puts grey tin, the reference for Sn, about 0.1 eV per atom too far below white tin, the metal (against the real difference in Mehl et al., arXiv:2010.07168). So a metal's formation energy can be about 0.1 eV too high for each Sn atom, as our fit to measured intermetallics also finds, with a wide scatter. That changes its energy above the hull only where elemental Sn is a competing phase.", "r²SCAN can give a metal moments that are too large, or that the real one lacks, and can choose the wrong order."], "caution": "The crystal's structure or ground state is in some doubt; see the notes after the results.", "values": {"sites": {"Sn1": {"isomer_shift_mm_per_s": 1.88, "quadrupole_splitting_mm_per_s": -0.29, "Vzz_1e21_V_per_m2": 3.51, "asymmetry": 0, "Vzz_axis": "along c (towards a neighbouring Co)", "contact_hyperfine_field_T": null}, "Sn2": {"isomer_shift_mm_per_s": 1.88, "quadrupole_splitting_mm_per_s": -1.56, "Vzz_1e21_V_per_m2": 18.8, "asymmetry": 0, "Vzz_axis": "along c", "contact_hyperfine_field_T": null}}, "mean_isomer_shift_mm_per_s": 1.88}, "structure": {"cell": {"a": 4.158, "c": 25.814}, "sites": [["Co", "3a", 0, 0, 0], ["Co", "6c", 0, 0, 0.0916], ["Sn", "6c", 0, 0, 0.2006], ["Sn", "6c", 0, 0, 0.3801]], "relaxed_in": "r²SCAN", "starting_structure": "a calculated one from the Alexandria database"}, "ground_state": {"method": "r²SCAN", "program": "dft", "energy_above_hull_meV_per_atom": 91, "magnetic_order": "antiferromagnetic"}, "notes_on_the_results": {"notes": ["At Sn1 the calculation gives a contact hyperfine field of size 18.7 T.", "At Sn2 the calculation gives a contact hyperfine field of size 14.3 T.", "By Löwdin's projections, Sn1's valence shell holds 1.43 s and 2.69 p electrons, of which the p orbital along the axis of Vzz holds 0.89 electrons, and the two across it 0.90 each on average; Sn2's valence shell holds 1.51 s and 2.75 p electrons, of which the p orbital along the axis of Vzz holds 0.78 electrons, and the two across it 0.98 each on average. These counts move charge from anions to cations, so they compare only between sites with like neighbours, and to about 0.03 electron. In our tests such counts followed large changes of a gradient, but not always those of about 10%. In a few test crystals an s electron was worth about +3.6 mm/s of shift, and a p electron −0.4.", "The remaining notes are on the crystal's structure and ground state.", "Another structure of this formula, one built by analogy with a form of Ni₃Sn₄, in space group C2/m, lies 20 meV per atom below the crystal."]}, "run_times": {"this_property": ["r²SCAN single point with electric field gradients, 2 runs (14 atoms, spin-polarised): 26 s (361 k-points) and 40 s (675 k-points) on 16 vCPUs (AMD EPYC).", "r²SCAN single point (14 atoms, 361 k-points, spin-polarised): 36 s on 16 vCPUs (AMD EPYC).", "Together these used 27 vCPU-minutes."]}}